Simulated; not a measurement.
{"property": "how strain changes a point defect's energies", "host": "bcc Nb", "formula": "Nb", "defect": "Pd on a site of Nb", "symbol": "Pd_Nb", "method": "Plane-wave PAW DFT, in a supercell of 128 sites with 6×6×6 k-points, Methfessel–Paxton smearing of 0.2 eV and the defect's own symmetry, at 0 K and without vibrations, dispersion or spin–orbit coupling. It started on that site and was rattled and relaxed, and no other site was searched. PBEsol relaxed the atoms to 0.005 eV/Å without strain, and to 0.01 at each strain of the series. r²SCAN and RPBE each moved the atoms again, without strain. Each method has its own lattice and elastic constants, and its cutoff's middle is 390 eV in PBEsol, 450 eV in r²SCAN and 390 eV in RPBE. Each relaxed cell was searched for lower electronic states of that symmetry. A strained one starts from the unstrained structure and magnetic order, so another form may come lower under strain. Dipoles come from the stress less the perfect supercell's, averaged over the defect's own symmetry.", "known_error": "On about 4×4×4 k-points the main method (PBEsol, or RPBE in Fe, Co and Ni) missed 63 measured volumes of solutes and vacancies in elemental metals by just over 25% of their mean size on average, with every clear sign right, which narrowly fails a mark that was set beforehand. It was worst in iron and for both vacancies that were checked, whose contractions came out about twice the measured ones. No compound was checked. The series' departures from straight lines depend on the k-mesh, and are unsure.", "definitions": "Strain and stress are positive in tension. The conventional cell's a lies along x and its b in the plane of x and y, and tensors are listed as xx, yy, zz, yz, xz and xy. The elastic dipole is minus the formation energy's slope in the strain, with the atoms' chemical potentials fixed. The relaxation volume is that energy's slope in the pressure, where 1 Å³ is 6.24 meV/GPa. It's the crystal's change of volume at a fixed number of sites. An atom's listed neighbours are only its nearest, and may leave out bonds that are over about a tenth longer. Under biaxial strain the crystal is a film on the named plane with a free face, and under uniaxial stress a bar along the named direction with free sides, both by linear elasticity.", "notes": ["PBEsol's C44 for niobium is about half the measured one."], "host_crystal": {"space_group": "Im-3m", "a_b_c_Å": {"PBEsol": [3.271, 3.271, 3.271], "r²SCAN": [3.303, 3.303, 3.303], "RPBE": [3.329, 3.329, 3.329]}, "volume_per_atom_Å3": {"PBEsol": 17.51, "r²SCAN": 18.02, "RPBE": 18.45}, "bulk_modulus_GPa": {"PBEsol": 182, "r²SCAN": 175, "RPBE": 163}, "elastic_constants_in_PBEsol_GPa": {"C11": 265, "C12": 141, "C44": 15}}, "structure_in_PBEsol": {"point_group_within_0.04_Å": "m-3m", "in_words": "One Pd has 8 Nb at 2.84 Å, and lies on a site of Nb, which in the perfect crystal has 8 neighbours at a mean 2.83 Å.", "nearest_atoms_Å": ["Pd 0.00 0.00 0.00", "Nb 1.64 1.64 -1.64", "Nb -1.64 -1.64 1.64", "Nb -1.64 -1.64 -1.64", "Nb -1.64 1.64 -1.64", "Nb 1.64 1.64 1.64", "Nb 1.64 -1.64 -1.64", "Nb 1.64 -1.64 1.64", "Nb -1.64 1.64 1.64"]}, "Bader_charges_and_volumes_in_PBEsol": "Pd -1.24 e and 20.0 Å³", "elastic_dipole_eV": {"PBEsol": [-4.3, -4.3, -4.3, 0.0, 0.0, 0.0], "r²SCAN": [-4.5, -4.5, -4.5, 0.0, 0.0, 0.0], "RPBE": [-3.7, -3.7, -3.7, 0.0, 0.0, 0.0]}, "relaxation_volume_Å3": {"PBEsol": -3.8, "r²SCAN": -4.1, "RPBE": -3.6}, "slopes_of_the_formation_energy": {"meV_per_%_of_biaxial_strain": {"(1 1 0)": {"PBEsol": 21, "r²SCAN": 21, "RPBE": 19}}, "meV_per_%_of_strain_under_uniaxial_stress": {"[1 0 0]": {"PBEsol": 13, "r²SCAN": 13, "RPBE": 11}}}, "agreement_of_the_methods": "Each of the defect's volumes and slopes has 3 methods. Of the 3 that aren't close to zero, they agree on every sign, and their range is a median 12% of the largest size.", "series_in_PBEsol": {"hydrostatic_pressure": {"volume_change_%": [-1.5, 0.0, 1.5], "pressure_GPa": [2.82, 0.0, -2.65], "defect": {"change_in_formation_energy_meV": [-65, 0, 63], "mean_distance_from_Pd_to_its_8_nearest_Nb_Å": [2.827, 2.842, 2.857]}}, "biaxial_strain_on_(1 1 0)": {"strain_%": [-2.0, -1.0, 0.0, 1.0, 2.0], "stress_GPa": [-2.98, -1.47, 0.0, 1.09, 1.8], "volume_change_per_unit_strain": 0.49, "defect": {"change_in_formation_energy_meV": [-37, -22, 0, 21, 65], "mean_distance_from_Pd_to_its_8_nearest_Nb_Å": [2.83, 2.836, 2.842, 2.846, 2.849]}}, "uniaxial_stress_along_[1 0 0]": {"strain_%": [-1.0, 0.0, 1.0], "stress_GPa": [-1.64, 0.0, 1.69], "volume_change_per_unit_strain": 0.3, "defect": {"change_in_formation_energy_meV": [-15, 0, 12], "mean_distance_from_Pd_to_its_8_nearest_Nb_Å": [2.839, 2.842, 2.845]}}}, "run_times": ["PBEsol relaxation, in the DFT code (128 atoms): 143 s on 32 vCPUs (Intel Xeon).", "PBEsol relaxation and search for lower states of the perfect supercell, in the DFT code (128 atoms): 96 s on 32 vCPUs (AMD EPYC).", "PBEsol relaxation and search for lower states, in the DFT code (128 atoms): 639 s on 32 vCPUs (AMD EPYC).", "PBEsol relaxations and searches for lower states under strain of the perfect supercell, in the DFT code, 3 runs (128 atoms): 195 to 1,196 s each on 32 vCPUs (AMD EPYC).", "PBEsol relaxations and searches for lower states under strain, in the DFT code, 3 runs (128 atoms): 1,521 to 3,713 s each on 32 vCPUs (Intel Xeon).", "r²SCAN relaxation and search for lower states of the perfect supercell, in the DFT code (128 atoms): 121 s on 32 vCPUs (AMD EPYC).", "r²SCAN relaxation and search for lower states, in the DFT code (128 atoms): 485 s on 32 vCPUs (AMD EPYC).", "RPBE relaxation and search for lower states of the perfect supercell, in the DFT code (128 atoms): 129 s on 32 vCPUs (AMD EPYC).", "RPBE relaxation and search for lower states, in the DFT code (128 atoms): 905 s on 32 vCPUs (Intel Xeon)."]}